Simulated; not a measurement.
{"formula": "Ca2BeP2", "space_group": "Cmc2_1", "property": "effective masses", "method": {"name": "r²SCAN without spin–orbit coupling or phonons, as the bare bands' conductivity masses, averaged over each edge's carriers at 300 K", "program": "The DFT code and BoltzTraP2 26.3.1"}, "notes": ["A carrier's mass is the harmonic mean over directions.", "The distance to the next band is the least at one k-point, among the states within 0.1 eV of the edge.", "Coordinates of k are in the reciprocal axes of the conventional cell."], "caution": "Some of these results are doubtful; see the notes after them.", "values": {"electron_mass_mₑ": 0.54, "electron_masses_by_direction_mₑ": {"along a": 0.36, "along c": 0.38, "along b": 7.7}, "electron_density_of_states_mass_mₑ": 1.4, "effective_density_of_conduction_states_at_300_K_per_cm3": 4.4e+19, "conduction_bottom_at": "near k = (0.52, 0, 0)", "distance_to_the_next_conduction_band_eV": 1.17, "hole_mass_mₑ": 0.39, "hole_masses_by_direction_mₑ": {"along a": 0.18, "along b": 0.91, "along c": 1.0}, "hole_density_of_states_mass_mₑ": 0.52, "effective_density_of_valence_states_at_300_K_per_cm3": 9.5e+18, "valence_top_at": "Γ", "distance_to_the_next_valence_band_eV": 0.64}, "structure": {"cell": {"a": 3.86, "b": 16.126, "c": 6.817}, "sites": [["Ca", "4a", 0, 0.0236, 0], ["Ca", "4a", 0, 0.2079, 0.2976], ["Be", "4a", 0, 0.3783, 0.0874], ["P", "4a", 0, 0.1594, 0.7177], ["P", "4a", 0, 0.4236, 0.7934]], "relaxed_in": "r²SCAN", "starting_structure": "a calculated one, made by putting other elements into a structure from the Materials Project or the Crystallography Open Database and relaxing it with the learned potential PET-OMat"}, "ground_state": {"method": "r²SCAN", "program": "dft", "energy_above_hull_meV_per_atom": 29, "magnetic_order": "none"}, "notes_on_the_results": {"notes": ["The gap of these bands, 0.12 eV, is well under HSE06's with spin–orbit coupling, 0.44, so a light band's mass is probably too light.", "The remaining notes are on the crystal's structure and ground state.", "The crystal lies 29 meV per atom above another structure of this formula, one from our own calculations in space group Ibam.", "In r²SCAN, a gap as narrow as this crystal's is often half the real one, or less."], "on_the_method": {"known_error": "These bands' gap is far from HSE06's, which our tests don't cover, and a light band's mass can then be off by a factor of two or more."}}, "run_times": {"this_property": ["r²SCAN single point with band energies (10 atoms, 144 k-points, bands at 64 k-points): 12 s on 4 vCPUs (AMD EPYC).", "r²SCAN single point with band energies, 5 runs (10 atoms, 144 k-points): from 6 s (bands at 173 k-points) to 16 s (bands at 251 k-points) on 16 vCPUs, summing to 56 s.", "BoltzTraP2, band interpolation and Boltzmann transport (10 atoms, 2 bands, 703 irreducible k-points): 21 s on 4 vCPUs (AMD EPYC).", "Together these used 17 vCPU-minutes."]}}